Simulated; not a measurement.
{"formula": "C13H14ClNO2S2", "space_group": "P2_1", "property": "relaxed structure and formation energy", "method": {"name": "r²SCAN+rVV10", "program": "dft", "known_error": "On molecular and organic crystals with hydrogen in our tests, none with a Hubbard U, it put 14 formation energies 0.1 eV per atom below their measured enthalpies, and made volumes 5% too small, on average. Its competing phases and elements may have used any of our builds. Put on one zero, their energies agreed within 0.13 meV per atom in nine of ten, but about one magnetic run in fifty ended in another state."}, "notes": ["The hull is built from a list of measured and predicted phases of these elements, in the same method. Most of those were relaxed by a learned potential and then loosely by DFT, which in a few left the potential's cell as it was.", "The formation energy leaves out zero-point energy, which matters with so much hydrogen.", "The cohesive energy is relative to free atoms, and not to free molecules.", "An organic compound can lie far above the hull and still keep, since its bonds change only over high barriers.", "The groups are judged by their atoms' distances, and leave out bonds to metals.", "A label such as C1 counts that element's sites, in the structure's order.", "The formation energy is relative to graphite, H₂ molecules, O₂ molecules, N₂ molecules, orthorhombic S₈ and Cl₂ molecules.", "Our list of phases has no other structure of this formula, so none was compared.", "In a crystal of molecules, the gap in r²SCAN+rVV10 was typically 35 to 45% narrower than by G₀W₀ in our tests."], "values": {"formation_energy_eV_per_atom": -0.163, "energy_above_hull_meV_per_atom": 218, "cohesive_energy_eV_per_atom": 4.74, "band_gap_eV": 2.69, "gap_is_direct": false, "least_direct_gap_eV": 2.72, "density_g_per_cm3": 1.47, "volume_Å3_per_atom": 10.79, "magnetic_order": "none", "covalent_groups_of_non_metals_per_formula_unit": {"C13H14ClNO2S2": 1}, "dimensions_of_bonding": 0, "is_polar": true, "nearest_neighbours_Å": {"H–O": 0.97, "C–H": 1.08, "C–O": 1.22, "C–N": 1.38, "C–C": 1.39, "C–S": 1.65, "C–Cl": 1.74}, "neighbours": {"C1": "1 O at 1.22 Å, 1 N at 1.40 Å and 1 C at 1.51 Å", "C2": "1 N at 1.38 Å and 2 S at 1.65 and 1.73 Å", "C3": "1 H at 1.10 Å, 1 O at 1.41 Å and 2 C at 1.51 and 1.55 Å", "C4, C7, C10 and C13": "1 H at 1.08 to 1.09 Å and 2 C at 1.39 to 1.40 Å (C–C–C 118 to 121°)", "C5": "3 C (1 at 1.39, 1 at 1.40 and 1 at 1.51 Å)", "C6": "1 H at 1.09 Å and 3 C (1 at 1.51, 1 at 1.52 and 1 at 1.55 Å)", "C8": "2 H at 1.09 and 1.10 Å (110° apart), 1 N at 1.48 Å and 1 C at 1.52 Å (N–C–C 105°)", "C9": "3 H at 1.09 Å and 1 C at 1.52 Å", "C11": "2 H at 1.09 Å (110° apart), 1 C at 1.52 Å and 1 S at 1.81 Å (C–C–S 103°)", "C12": "2 C at 1.39 Å (122° apart) and 1 Cl at 1.74 Å", "H1, H2, H4, H5, H6, H7, H8, H9, H10, H11, H12, H13 and H14": "1 C at 1.08 to 1.10 Å", "H3": "1 O at 0.97 Å, facing 1 O at 1.85 Å (O–H···O 166°)", "O1": "1 C at 1.22 Å", "O2": "1 H at 0.97 Å and 1 C at 1.41 Å", "N": "3 C (1 at 1.38, 1 at 1.40 and 1 at 1.48 Å)", "S1": "2 C at 1.73 and 1.81 Å (93° apart)", "S2": "1 C at 1.65 Å", "Cl": "1 C at 1.74 Å"}, "lowest_mixture_of_other_formulas": [{"formula": "C", "share_of_atoms": 0.348}, {"formula": "CH4", "space_group": "I-43m", "share_of_atoms": 0.227, "formation_energy_eV_per_atom": -0.258, "structure_is_from": "the Materials Project"}, {"formula": "H2O", "space_group": "R-3", "share_of_atoms": 0.182, "formation_energy_eV_per_atom": -1.067, "structure_is_from": "the Materials Project"}, {"formula": "NH4Cl", "space_group": "P-43m", "share_of_atoms": 0.182, "formation_energy_eV_per_atom": -0.706, "structure_is_from": "the Materials Project"}, {"formula": "S", "share_of_atoms": 0.061}], "energy_above_that_mixture_meV_per_atom": 218}, "structure": {"cell": {"a": 7.598, "b": 8.194, "c": 11.443, "beta": 91.9}, "sites": [["C", "2a", 0.0197, 0, 0.254], ["C", "2a", 0.0335, 0.3773, 0.942], ["C", "2a", 0.0341, 0.3314, 0.5757], ["C", "2a", 0.0912, 0.5867, 0.3224], ["C", "2a", 0.1202, 0.7305, 0.3857], ["C", "2a", 0.1255, 0.4159, 0.6829], ["C", "2a", 0.2313, 0.4947, 0.2838], ["C", "2a", 0.2575, 0.966, 0.115], ["C", "2a", 0.2672, 0.5365, 0.6487], ["C", "2a", 0.2924, 0.7817, 0.4096], ["C", "2a", 0.298, 0.8295, 0.0305], ["C", "2a", 0.4015, 0.5489, 0.3097], ["C", "2a", 0.4347, 0.691, 0.3725], ["H", "2a", 0.0135, 0.9257, 0.4857], ["H", "2a", 0.0427, 0.0456, 0.6961], ["H", "2a", 0.1273, 0.2002, 0.4473], ["H", "2a", 0.1822, 0.3184, 0.7369], ["H", "2a", 0.2098, 0.3823, 0.2357], ["H", "2a", 0.2085, 0.6505, 0.6177], ["H", "2a", 0.2686, 0.0862, 0.0742], ["H", "2a", 0.3161, 0.8926, 0.4597], ["H", "2a", 0.355, 0.5635, 0.7236], ["H", "2a", 0.3287, 0.7145, 0.0749], ["H", "2a", 0.3412, 0.9614, 0.1941], ["H", "2a", 0.3442, 0.4866, 0.5784], ["H", "2a", 0.4022, 0.8615, 0.9718], ["H", "2a", 0.4311, 0.2263, 0.6051], ["O", "2a", 0.1076, 0.1089, 0.2995], ["O", "2a", 0.1659, 0.2347, 0.5254], ["N", "2a", 0.0733, 0.9384, 0.147], ["S", "2a", 0.0936, 0.8058, 0.9457], ["S", "2a", 0.2509, 0.3788, 0.9532], ["Cl", "2a", 0.4204, 0.9338, 0.7359]], "relaxed_in": "r²SCAN+rVV10", "before_relaxation": {"source": "a measured one from the Crystallography Open Database", "space_group": "P2_1", "cell": {"a": 7.685, "b": 8.418, "c": 11.572, "beta": 91.59}, "sites": [["C", "2a", 0.0198, 0, 0.253], ["C", "2a", 0.0257, 0.3867, 0.9438], ["C", "2a", 0.0409, 0.3325, 0.5808], ["C", "2a", 0.0786, 0.5897, 0.321], ["C", "2a", 0.11, 0.7291, 0.383], ["C", "2a", 0.1266, 0.4154, 0.6876], ["C", "2a", 0.2155, 0.496, 0.2849], ["C", "2a", 0.2601, 0.9737, 0.116], ["C", "2a", 0.2706, 0.5323, 0.6561], ["C", "2a", 0.2811, 0.7738, 0.4085], ["C", "2a", 0.3022, 0.842, 0.0312], ["C", "2a", 0.3832, 0.5437, 0.3131], ["C", "2a", 0.4195, 0.6805, 0.3736], ["H", "2a", 0.0015, 0.9136, 0.4751], ["H", "2a", 0.0366, 0.0587, 0.6966], ["H", "2a", 0.1422, 0.2088, 0.4664], ["H", "2a", 0.1761, 0.3336, 0.7404], ["H", "2a", 0.1945, 0.4024, 0.2425], ["H", "2a", 0.2223, 0.6146, 0.6061], ["H", "2a", 0.2735, 0.0784, 0.0802], ["H", "2a", 0.3033, 0.8681, 0.4499], ["H", "2a", 0.3193, 0.5803, 0.726], ["H", "2a", 0.3322, 0.7433, 0.072], ["H", "2a", 0.3365, 0.9677, 0.1851], ["H", "2a", 0.3614, 0.4761, 0.6163], ["H", "2a", 0.3991, 0.8724, 0.9826], ["H", "2a", 0.4649, 0.2104, 0.6089], ["O", "2a", 0.1041, 0.1051, 0.3008], ["O", "2a", 0.1758, 0.2418, 0.5308], ["N", "2a", 0.0758, 0.9449, 0.1457], ["S", "2a", 0.1029, 0.8192, 0.9456], ["S", "2a", 0.2397, 0.384, 0.9575], ["Cl", "2a", 0.4428, 0.9241, 0.7293]]}}, "measured": ["Measured at 213 K: a = 7.685 Å, b = 8.418 Å, c = 11.572 Å and β = 91.59° (Journal of the American Chemical Society, 2003; COD 4113958). The relaxed volume is 4.8% smaller. In the measured cell, the relaxed fractional coordinates put every atom but H within 0.22 Å of its measured place, and every H within 0.47 Å. A measured place of H is often rough, above all where it was found with X-rays, which hardly see H and put it too near the atom that it is bonded to."], "notes_on_the_results": {"notes": ["DFT reaches this structure both by itself and after a learned potential has taken the relaxation's first steps. No distortion of lower symmetry was looked for, except any that an order of spins or orbitals brings, so the crystal may be unstable against one.", "The strongest bonds, judged by their lengths, form separate C₁₃H₁₄O₂NS₂Cl groups, and the shortest contact between those is H–O at 1.85 Å. Between atoms other than H it is O–O at 2.81 Å.", "No moments survive from a start with parallel spins.", "The band gap is indirect, from Γ to the zone-boundary point k = (0.5, 0, −0.5). The least direct gap lies at the zone-boundary point k = (0, 0, 0.5). Here k is in the reciprocal axes of the conventional cell."]}, "run_times": {"relaxation_and_ground_state": ["The learned potential PET-MAD, first guess at the structure, which DFT may not use (66 atoms): 54 s on 4 vCPUs (AMD EPYC).", "r²SCAN+rVV10 single point, 2 runs (66 atoms, spin-polarised): 21 s (12 k-points) and 27 s (18 k-points) on 16 vCPUs (Intel Xeon).", "r²SCAN+rVV10 relaxation, 4 runs (66 atoms): from 28 s (12 k-points, 6 steps) to 89 s (12 k-points, 15 steps) on 16 vCPUs (Intel Xeon), summing to 3.5 min.", "r²SCAN+rVV10 single point with band energies, 2 runs (66 atoms, 18 k-points): 21 s (bands at 27 k-points) and 47 s (bands at 47 k-points) on 16 vCPUs.", "Together these used 91 vCPU-minutes."]}}